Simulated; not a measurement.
{"formula": "Li5Mg2Ag5", "space_group": "C2/m", "property": "plasma frequency and Fermi velocity", "method": {"name": "r²SCAN", "program": "The DFT code and BoltzTraP2 26.3.1", "known_error": "In our tests on 28 metals, its plasma frequencies missed the measured ones by 13% in the median and were mostly too high, most of all in the magnets Fe and FeSn, at 1.7 and 2.6 times the measured."}, "notes": ["BoltzTraP2 interpolated the bands from 2093 irreducible k-points. The sums over the Fermi surface are at 300 K, without spin–orbit coupling. The plasma frequency is Drude's, unscreened. All electrons are taken to have one mean free path λ, which isn't calculated. Correlations that make electrons heavier are left out."], "values": {"plasma_frequency_eV": 5.94, "rms_fermi_velocity_1e5_m_per_s": 8.73, "resistivity_times_mean_free_path_1e-16_ohm_m2": 13.2, "lowest_plasma_frequency_eV": 5.68, "highest_plasma_frequency_eV": 6.21, "resistivity_times_mean_free_path_along_best_axis_1e-16_ohm_m2": 11.8, "resistivity_times_mean_free_path_along_worst_axis_1e-16_ohm_m2": 14.5}, "structure": {"cell": {"a": 12.283, "b": 4.054, "c": 9.164, "beta": 117.55}, "sites": [["Li", "2a", 0, 0, 0], ["Li", "4i", 0.0872, 0, 0.7681], ["Li", "4i", 0.247, 0, 0.2302], ["Mg", "4i", 0.1569, 0, 0.496], ["Ag", "2d", 0, 0.5, 0.5], ["Ag", "4i", 0.3347, 0, -0.0018], ["Ag", "4i", 0.4132, 0, 0.7485]], "relaxed_in": "r²SCAN", "starting_structure": "a calculated one from the Alexandria database"}, "ground_state": {"method": "r²SCAN", "program": "dft", "energy_above_hull_meV_per_atom": 20, "magnetic_order": "none"}, "notes_on_the_results": {"notes": ["The plasma frequency is 6.21 eV along b, 5.92 at 3° from a and 5.68 at 3° from the normal to the ab plane, with a root mean square of 5.94. On their own k-mesh, these sums have 0.30 states per eV and atom at the Fermi level.", "The resistivity times λ is 11.8 × 10⁻¹⁶ Ω m² along b, 13.6 at 2° from a and 14.5 at 2° from the normal to the ab plane, with a harmonic mean of 13.2."]}, "run_times": {"this_property": ["r²SCAN single point with band energies, 8 runs (12 atoms, 240 k-points): from 5 s (bands at 111 k-points) to 61 s (bands at 765 k-points) on 16 vCPUs, summing to 3.8 min.", "BoltzTraP2, band interpolation and Boltzmann transport, 4 runs (12 atoms): from 18 s (7 bands, 765 irreducible k-points) to 40 s (7 bands, 2,093 irreducible k-points) on 4 vCPUs (AMD EPYC), summing to 97 s.", "Together these used 68 vCPU-minutes."]}}